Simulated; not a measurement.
{"defect": "interstitial O", "place": "3.5 Å inside the electrode from interface 1", "stack": "amorphous HfO₂ between Ru(0001) electrodes", "series": ["Interstitial O, in a stack of amorphous HfO₂ between Ru(0001) electrodes, by its depth", "Interstitial O inside the electrode, for amorphous HfO₂ between electrodes, by the electrode"], "model": "The clean cell has 204 atoms and an area of 95 Å², with sides of 9.8 and 9.8 Å. It repeats the electrode and the oxide with no vacuum, so it's a shorted capacitor with two interfaces, whose outer planes of metal are 19.0 Å apart. The electrode is 5 atomic planes of hcp Ru(0001). It has r²SCAN's lattice. The oxide has its exact formula, with no further oxygen for the electrode. So thin a glass lies partly in layers along the electrodes. The learned potential PET-MAD melted the oxide and cooled it over 19 ps to its bulk's density, with springs that kept the electrode whole and the layers from mixing. r²SCAN took the lowest of 2 such stacks, tried 14 local disturbances on it (none of the last round lowered it by over 0.06 eV), and relaxed its atoms and period. It is one model, and a real interface has many structures. A barrier comes from a straight line through the oxide's inner potentials, extended towards the metal, though in a glass they can bend. ", "method": "Plane-wave PAW DFT, with waves that fade out about a cutoff of 510 eV and end at 561, a shifted 2×2×1 k-mesh and 0.2 eV of Gaussian smearing, extrapolated to none. The meta-GGA r²SCAN relaxed all the atoms. The screened hybrid HSE06, the meta-GGA LAK and the GGA PBEsol are single points on its structures. Each functional's last run had a search for lower electronic states, and a free spin unless a note says otherwise. A hybrid gives the oxide the widest gap of these, and is the least suited to the metal. The learned potential PET-MAD tried it in 14 voids of this region, and relaxed 23 more starts around the best. r²SCAN relaxed 5 of the resulting forms. Before r²SCAN's lowest form was chosen, another learned potential relaxed 64 distortions of the best so far, and r²SCAN relaxed 3 of the new forms that it gave. The lattice is the clean stack's. Every formation energy includes r²SCAN's step to a 4×4×1 mesh, which is −0.01 eV. The oxide's band edges are its bulk's in the same functional, lined up by the potential at its inner atoms. A glass's lie in the tails of its bands. The cell is neutral, so any charge on the defect comes from the electrodes, whose Fermi level sets it. Every value is for this cell's 10.5 × 10¹³ defects per cm², with no correction to a lone defect. Inside the oxide that density favours smaller charges, lowers a positive defect's levels and raises a negative one's. No value has vibrations or temperature.", "known_errors": "Against 10 measured barriers for electrons, in stacks with stoichiometric interfaces, HSE06 was 1.34 eV off on average (42% of their size), mostly too low. That failed our check, as it did no better between like cases than predicting no change. Against 8 measured barriers for electrons, in stacks with oxidised interfaces, HSE06 was 0.80 eV off on average (25% of their size), mostly too low. That failed our check, as it did no better between like cases than predicting no change. A defect's shift of the barrier had the measured sign in 9 of 9 cases in HSE06, as a median over sites, though 7 of those medians were under 0.1 eV. No formation energy or size of a shift was checked. Where this model's barriers differ from a real gate's, a defect inside the oxide can take another charge there, and its energy differs by about its charge times that. In r²SCAN, doubling the cell's area (at one k-point) lowered the formation energies of charged defects inside the oxide by 0.07 to 0.21 eV in HfO₂ (four cases, averaging 3.5% of their mean size) and by 0.4 to 0.5 eV in SiO₂ (three, 23%). It moved two in amorphous Al₂O₃ by −0.1 and +0.7 eV, the second of which had rebuilt the small cell's glass, and two at an interface by up to 0.06 eV. A harder search, from other random starts, agreed within 0.02 eV in 22 of 23 sampled cases, and lowered one O vacancy in a glass by 1.4 eV (23%). Both used only PET-MAD. Further starts from another learned potential lowered 5 of 50 cases by over 0.1 eV, by a median of 0.4 eV (19%) and up to 4.8, and the method says whether this case had those. No search annealed, so a lower form can still be missed, above all in a glass.", "notes": ["With a free spin HSE06 makes a false magnet of this electrode (0.26 μB on its average atom), so its values here have no spin."], "conventions": "A formation energy exchanges atoms with O₂ molecules. Edges and peaks count from the Fermi level, and the near atoms' places from the defect, with z rising through the oxide from interface 1 to 2. The barrier runs from the Fermi level to the oxide's conduction edge. The bands' shift fades towards a far electrode because the two are shorted. The barrier's shift follows that of the bands back to the nearer interface, and a positive one raises the electrode's effective work function.", "formation_energy_eV": {"HSE06": 1.07, "LAK": 1.1, "r²SCAN": 0.92, "PBEsol": 0.79}, "electron_barrier_of_the_clean_interface_eV": {"HSE06": 2.34, "LAK": 1.93, "r²SCAN": 1.87, "PBEsol": 1.6}, "shift_of_that_barrier_eV": {"HSE06": 0.04, "LAK": 0.04, "r²SCAN": 0.03, "PBEsol": 0.03}, "agreement_of_the_functionals": {"formation_energy": "the same sign in all, with a spread of 0.31 eV, or 32% of its mean size", "shift_of_the_barrier": "the same sign in all, with a spread of 0.01 eV"}, "relaxed_structure": {"r²SCAN": {"bonds_angstrom": {"O205": {"Ru60": 1.9, "Ru44": 1.92, "Ru32": 1.92, "Ru43": 1.92}}, "largest_move_of_a_host_atom_angstrom": {"within 5 Å": 0.42, "beyond": 0.14}, "near_atoms_angstrom": {"O205": [0.0, 0.0, 0.0], "Ru60": [-0.01, 0.02, 1.9], "Ru44": [0.43, -1.68, -0.83], "Ru32": [-1.66, 0.49, -0.84], "Ru43": [1.26, 1.2, -0.82], "Ru30": [0.02, 0.01, -2.94], "Ru49": [-2.61, -0.63, 1.48], "Ru48": [-1.87, 1.92, 1.51], "Ru46": [-0.72, -2.59, 1.5], "Ru57": [1.88, -1.97, 1.49], "Ru59": [0.78, 2.59, 1.53], "Ru56": [2.61, 0.68, 1.55], "Ru31": [-0.73, 3.02, -0.71], "Ru33": [-2.24, -2.15, -0.72], "Ru40": [3.01, -0.85, -0.68], "Ru26": [2.66, 0.64, -2.86], "Ru18": [-1.86, 1.98, -2.89]}}}, "other_minima_without_the_electronic_search": {"r²SCAN": [{"eV_higher": 0.04, "bonded_to": "four Ru"}, {"eV_higher": 0.09, "bonded_to": "four Ru"}, {"eV_higher": 0.21, "bonded_to": "four Ru"}, {"eV_higher": 0.37, "bonded_to": "six Ru"}, {"eV_higher": 0.41, "bonded_to": "six Ru"}, {"eV_higher": 0.45, "bonded_to": "six Ru"}]}, "electrons": {"HSE06": {"oxide_edges_nearest_the_defect_in_the_clean_stack_eV": {"valence": -3.22, "conduction": 2.34}, "bader_charges": {"O205": -1.0, "Ru60": 0.31, "Ru44": 0.25, "Ru32": 0.25, "Ru43": 0.26}, "their_changes_from_the_clean_stack": {"Ru60": 0.29, "Ru44": 0.26, "Ru32": 0.25, "Ru43": 0.25}, "shift_of_the_oxide's_bands_eV_by_distance_from_that_interface": {"4 Å": 0.03, "7 Å": 0.03, "10 Å": 0.02, "12 Å": 0.02, "15 Å": 0.01}}, "LAK": {"oxide_edges_nearest_the_defect_in_the_clean_stack_eV": {"valence": -2.66, "conduction": 1.93}, "bader_charges": {"O205": -1.02, "Ru60": 0.33, "Ru44": 0.24, "Ru32": 0.25, "Ru43": 0.25}, "their_changes_from_the_clean_stack": {"Ru60": 0.3, "Ru44": 0.26, "Ru32": 0.25, "Ru43": 0.25}, "spin_on_the_near_atoms_muB": 0.03, "shift_of_the_oxide's_bands_eV_by_distance_from_that_interface": {"4 Å": 0.03, "7 Å": 0.03, "10 Å": 0.02, "12 Å": 0.01, "15 Å": 0.01}}, "r²SCAN": {"oxide_edges_nearest_the_defect_in_the_clean_stack_eV": {"valence": -2.58, "conduction": 1.87}, "bader_charges": {"O205": -0.98, "Ru60": 0.31, "Ru44": 0.24, "Ru32": 0.25, "Ru43": 0.25}, "their_changes_from_the_clean_stack": {"Ru60": 0.28, "Ru44": 0.26, "Ru32": 0.25, "Ru43": 0.26}, "spin_on_the_near_atoms_muB": 0.0, "shift_of_the_oxide's_bands_eV_by_distance_from_that_interface": {"4 Å": 0.03, "7 Å": 0.03, "10 Å": 0.02, "12 Å": 0.01, "15 Å": 0.01}}, "PBEsol": {"oxide_edges_nearest_the_defect_in_the_clean_stack_eV": {"valence": -2.29, "conduction": 1.6}, "bader_charges": {"O205": -0.94, "Ru60": 0.29, "Ru44": 0.23, "Ru32": 0.23, "Ru43": 0.24}, "their_changes_from_the_clean_stack": {"Ru60": 0.27, "Ru44": 0.25, "Ru32": 0.24, "Ru43": 0.24}, "spin_on_the_near_atoms_muB": 0.0, "shift_of_the_oxide's_bands_eV_by_distance_from_that_interface": {"4 Å": 0.03, "7 Å": 0.02, "10 Å": 0.02, "12 Å": 0.01, "15 Å": 0.01}}}, "run_times": ["survey of an interstitial's places with the learned potential PET-MAD (205 atoms): 71 s on 16 vCPUs (AMD EPYC).", "search of the defect's forms with the learned potential PET-MAD (205 atoms): 290 s on 16 vCPUs (AMD EPYC).", "relaxation with r²SCAN, 9 runs (204 to 205 atoms): 102 to 486 s each on 16 vCPUs (AMD EPYC).", "single point with r²SCAN, 4 runs (204 to 205 atoms): 483 to 1,947 s each on 16 vCPUs (AMD EPYC).", "relaxations with a learned potential, and not DFT (205 atoms): 6 s on one shared H100.", "single point with HSE06, 2 runs (204 atoms): 66 to 1,235 s each on one H200.", "single point with HSE06 (205 atoms): 74 s on one H100.", "single point with LAK, 2 runs (204 to 205 atoms): 3,560 to 6,884 s each on 16 vCPUs (AMD EPYC).", "single point with PBEsol, 2 runs (204 to 205 atoms): 479 to 1,078 s each on 16 vCPUs (AMD EPYC)."]}